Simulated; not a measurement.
{"formula": "SrFe(PO4)F2", "space_group": "P2_1/c", "property": "lattice thermal conductivity", "of": {"temperature_K": 300}, "method": {"name": "the phonons' Boltzmann equation with three-phonon, four-phonon and isotope scattering but none by spins, and wave-like tunnelling between branches, on forces from r²SCAN+U", "program": "The DFT code, phono3py 4.13 and FourPhonon 1.3, with our own scripts for the force constants", "known_error": "In our test of r²SCAN near 300 K on 44 crystals that are bonded in three dimensions, it lay typically 13% above single crystals' measured values and 50% above polycrystals', and one in ten was off by a factor of 2. None of those was a metal or a magnet, or held hydrogen."}, "notes": ["The conductivity is a mean over directions, for the perfect lattice as it is at 0 K, whether or not that survives to this temperature.", "The force constants were fitted to the forces in 36 randomly displaced supercells, with Born charges found by perturbation theory with PBEsol+U, on the crystal as relaxed in that, with a U of 3.5 eV on Fe.", "The strongest bonds set the cubic forces' share, which says little of a loosely held atom.", "The carriers' medians are weighted by the heat that each mode carries, and that of the free path needn't be the product of the other two. These medians follow whichever modes still carry the heat, so more scattering can raise them.", "The carriers' speed along a direction is only its part that way, and the figures that name no direction are of the mean.", "Branches are counted from the lowest at each wavevector.", "The phonons' mesh has 135 wavevectors, and a listed mode's share of the heat is that of all its equivalent wavevectors together. The modes nearest Γ also stand for the longer waves that the mesh misses, so their shares, and those of the lowest frequencies, depend on the mesh. The four-phonon rates are sampled at random, so the lifetime and share of a mode that is scattered mostly that way can be far off.", "Tunnelling between branches is in the conductivity, and is left out of the shares of the heat and of the medians.", "An element's sites are numbered in the order in which the structure lists them.", "The heat capacity and the diffusivity too are the vibrations' alone.", "Wavevectors q are in the reciprocal axes of the conventional cell.", "The remaining notes are on the crystal's structure and ground state.", "In our tests on oxides, the gap in r²SCAN with a U missed measured ones by 0.5 eV on average, and was about as often too wide as too narrow.", "r²SCAN+U can choose the wrong magnetic order, or give one to a crystal that really has none."], "values": {"conductivity_W_per_m_K": 1.3, "conductivity_by_axis_W_per_m_K": {"a": 1.6, "b": 0.86, "c": 1.7}, "principal_conductivities_W_per_m_K": [0.86, 1.3, 1.8], "isotopically_pure_conductivity_W_per_m_K": 1.3, "conductivity_in_100_nm_grains_W_per_m_K": 1.2, "conductivity_by_axis_within_one_100_nm_grain_W_per_m_K": {"a": 1.5, "b": 0.81, "c": 1.6}, "frequency_below_which_heat_is_carried_in_100_nm_grains_cm-1": {"50%": 98, "90%": 400}, "percent_of_heat_by_the_lowest_three_branches_in_100_nm_grains": 34, "lattice_thermal_diffusivity_mm2_per_s": 0.53, "isochoric_heat_capacity_MJ_per_m3_K": 2.49, "heat_carriers": {"median_free_path_nm": 1.8, "median_speed_km_per_s": 1.9, "median_lifetime_ps": 1.2, "percent_of_heat_capacity_that_carries_half_the_heat": 3.3}, "heat_carriers_along_the_best_direction": {"median_speed_km_per_s": 1.4, "median_lifetime_ps": 0.94, "percent_of_heat_capacity_that_carries_half_the_heat": 3.6}, "heat_carriers_along_the_worst_direction": {"median_speed_km_per_s": 1.7, "median_lifetime_ps": 3.0, "percent_of_heat_capacity_that_carries_half_the_heat": 0.24}, "frequency_below_which_heat_is_carried_cm-1": {"50%": 87, "90%": 383}, "percent_of_heat_by_frequency_cm-1": {"0 to 50": 34, "50 to 100": 20, "100 to 150": 11, "150 to 200": 9, "200 to 250": 5, "250 to 300": 4, "300 to 350": 5, "350 to 400": 3, "400 to 450": 2, "450 to 500": 3, "over 500": 4}, "percent_of_heat_by_branch": {"1": 12, "2": 20, "3": 7, "4": 5, "5": 2, "6": 1, "7 to 108": 53}, "modes_that_carry_the_most_heat": [{"branch": 3, "at": "q = (1/9, 0, 0)", "equivalent_wavevectors": 2, "frequency_cm-1": 48, "speed_km_per_s": 5.3, "lifetime_ps": 4.5, "percent_of_heat": 3.4}, {"branch": 2, "at": "q = (0, 0, 1/5)", "equivalent_wavevectors": 2, "frequency_cm-1": 32, "speed_km_per_s": 3.0, "lifetime_ps": 10, "percent_of_heat": 2.9}, {"branch": 4, "at": "q = (0, 1/3, 0)", "equivalent_wavevectors": 2, "frequency_cm-1": 49, "speed_km_per_s": 4.7, "lifetime_ps": 3.1, "percent_of_heat": 2.5}, {"branch": 1, "at": "q = (1/9, 1/3, 0)", "equivalent_wavevectors": 4, "frequency_cm-1": 38, "speed_km_per_s": 2.7, "lifetime_ps": 6.2, "percent_of_heat": 2.5}, {"branch": 2, "at": "q = (0, 1/3, 0)", "equivalent_wavevectors": 2, "frequency_cm-1": 30, "speed_km_per_s": 3.2, "lifetime_ps": 6.5, "percent_of_heat": 2.4}, {"branch": 2, "at": "q = (1/9, 0, 0)", "equivalent_wavevectors": 2, "frequency_cm-1": 29, "speed_km_per_s": 3.3, "lifetime_ps": 8.2, "percent_of_heat": 2.4}, {"branch": 2, "at": "q = (1/9, 0, −1/5)", "equivalent_wavevectors": 2, "frequency_cm-1": 31, "speed_km_per_s": 3.0, "lifetime_ps": 7.3, "percent_of_heat": 2.0}, {"branch": 2, "at": "q = (1/9, 1/3, 0)", "equivalent_wavevectors": 4, "frequency_cm-1": 41, "speed_km_per_s": 2.9, "lifetime_ps": 4.0, "percent_of_heat": 1.9}], "heat_capacity_weighted_anharmonic_linewidth_percent_of_frequency": 3.6, "cubic_forces_at_classical_thermal_displacements_percent_of_harmonic": 14, "four_phonon_percent_of_heat_carrying_phonons_scattering": 20, "tunnelling_percent_of_conductivity": 36}, "structure": {"cell": {"a": 5.212, "b": 12.235, "c": 7.761, "beta": 117.8}, "sites": [["Sr", "4e", 0.1458, 0.2056, 0.6877], ["Fe", "2a", 0, 0, 0], ["Fe", "2d", 0.5, 0, 0.5], ["P", "4e", 0.3691, 0.6153, 0.3044], ["O", "4e", 0.2213, 0.6026, 0.4345], ["O", "4e", 0.2638, 0.7195, 0.1869], ["O", "4e", 0.2964, 0.1224, 0.0566], ["O", "4e", 0.3146, 0.5144, 0.1715], ["F", "4e", 0.1621, 0.5585, 0.7714], ["F", "4e", 0.3304, 0.1454, 0.4473]], "relaxed_in": "r²SCAN+U (U = 2.5 eV on Fe)", "starting_structure": "a measured one from the Crystallography Open Database"}, "ground_state": {"method": "r²SCAN+U", "program": "dft", "energy_above_hull_meV_per_atom": 0, "magnetic_order": "antiferromagnetic"}, "notes_on_the_results": {"notes": ["The direction of the lowest principal value lies along b.", "The forces are those of the antiferromagnetic state that was calculated, at 0 K. Its spins then have less symmetry than the crystal, so the fit averages the force constants over their domains, and misses the harmonic forces by 0.2%. Heat that the spins carry is left out, and so is their scattering of phonons. That scattering would lower the lattice's part, above all where the spins are disordered. In our test at 300 K, MnF₂, MnO and MnTe, and NiO and Fe₂O₃ with a U, came out at 0.7 to 1.4 times their measured conductivities, but Cr₂O₃ at 3.4 times.", "The conductivity would be 20% higher without four-phonon scattering, and 1% lower in the relaxation-time approximation.", "Our own correction for the longest sound waves, which phono3py's mesh samples poorly, gives 9% of the conductivity.", "The grains' walls are taken to scatter every phonon. The conductivity in grains includes 0.47 W/(m K) of tunnelling, which was calculated again with the walls' scattering added to the modes' widths. The values by axis within one grain include tunnelling.", "Tunnelling isn't calculated again for the mean values without four-phonon scattering and with one isotope of each element, but is held at 0.47 W/(m K).", "By the fitted force constants, the lowest optical mode at Γ is 48 cm⁻¹, moving the atoms mostly along a, with 38% of its kinetic energy on Sr, 21% on O, 19% on Fe (11% on Fe2) and 13% on F; and the lowest mode of the waves that double the cell, at q = (0, 1/2, 0), is 34 cm⁻¹, moving the atoms mostly along a, with 35% of its kinetic energy on Sr, 22% on O, 20% on Fe (10% on Fe2) and 13% on F. Under 40 cm⁻¹ the fit can be off by tens of cm⁻¹, and can hide a weak instability. A mode can be low because its atoms are heavy, so these shares needn't show which atom is held most loosely.", "A separate calculation of its harmonic spectrum, by frozen waves, found no imaginary mode at its own wavevectors."]}, "run_times": {"this_property": ["Drawing of randomly displaced supercells: 8 s on 4 vCPUs (Intel Xeon).", "r²SCAN+U single point, 40 runs (spin-polarised): from 37 s (216 atoms, 1 k-point) to 6.1 min (360 atoms, 4 k-points) on 16 vCPUs, summing to 83 min.", "PBEsol+U single point, 2 runs (72 atoms, spin-polarised): 36 s (12 k-points) and 69 s (48 k-points) on 16 vCPUs (AMD EPYC).", "PBEsol+U relaxation (72 atoms, 12 k-points, spin-polarised, 6 steps): 96 s on 16 vCPUs (AMD EPYC).", "PBEsol+U single point with band energies, 3 runs (72 atoms, 48 k-points, spin-polarised): from 2.8 min (bands at 22 k-points) to 5.8 min (bands at 55 k-points) on 16 vCPUs (AMD EPYC), summing to 12 min.", "PBEsol+U DFPT permittivity and Born charges with their ground state (72 atoms, 20 k-points, further k-points of its own for the field's response, spin-polarised): 4.0 min on 16 vCPUs (AMD EPYC).", "phono3py and FourPhonon, phonon Boltzmann transport with three-phonon scattering and randomly sampled four-phonon processes, after a fit of force constants to given forces (36 atoms, 135 three-phonon q-points): 14 min on 16 vCPUs (AMD EPYC).", "Together these used 31 vCPU-hours."]}}